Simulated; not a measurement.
{"formula": "Ni3RuGe2", "space_group": "Pmc2_1", "property": "Bader charges", "method": {"name": "r²SCAN, with Bader's analysis of the density", "program": "our DFT code", "known_error": "In our tests on over 100 crystals, our DFT code's and VASP's mean charges of an element differed by 0.01 e in the median, and by about 0.3 e at most, in perchlorates, where our DFT code's match a calculation with all the electrons."}, "notes": ["Sites are numbered by element in the order of the structure's list, and are given only where an element's atoms differ by 0.05 e or more.", "A Bader charge is not an oxidation state: in a salt it's usually smaller, and in an alloy it also counts how the atoms share the space.", "Our own script averages the atoms' charges, and gives any maximum of the density on a bond between two like atoms of a non-metal or metalloid to those atoms.", "Electrons between the atoms, as in an electride, count as an atom's unless the density has a maximum there."], "values": {"mean_charges_e": {"Ni": -0.04, "Ru": -0.18, "Ge": 0.15}, "charges_of_unlike_sites_e": {"Ni1": 0.08, "Ni2": -0.09, "Ni3": -0.11, "Ge1": 0.18, "Ge2": 0.12}, "mean_basin_volumes_Å3": {"Ni": 11.1, "Ru": 15.0, "Ge": 12.6}}, "structure": {"cell": {"a": 3.726, "b": 7.127, "c": 5.549}, "sites": [["Ni", "2a", 0, 0.0571, 0], ["Ni", "2a", 0, 0.308, 0.3893], ["Ni", "2b", 0.5, 0.183, 0.6937], ["Ru", "2b", 0.5, 0.4446, 0.0784], ["Ge", "2a", 0, 0.3644, 0.8038], ["Ge", "2b", 0.5, 0.1307, 0.2762]], "relaxed_in": "r²SCAN", "starting_structure": "a calculated one from the Alexandria database"}, "ground_state": {"method": "r²SCAN", "program": "our DFT code", "energy_above_hull_meV_per_atom": 16, "magnetic_order": "none"}, "run_times": {"this_property": ["Our DFT code, r²SCAN single point with Bader charges (12 atoms, 600 k-points): 2.3 min on 4 vCPUs (AMD EPYC)."]}}